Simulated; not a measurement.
{"formula": "SrO2", "space_group": "I4/mmm", "property": "lattice thermal conductivity", "of": {"temperature_K": 300}, "method": {"name": "the phonons' Boltzmann equation with three-phonon, four-phonon and isotope scattering, and wave-like tunnelling between branches, on forces from r²SCAN", "program": "The DFT code, phono3py 4.13 and FourPhonon 1.3, with our own scripts for the force constants", "known_error": "In our tests near 300 K, some in PBEsol, crystals that were too anharmonic for this method or had imaginary modes came out at 0.3 to 4 times the measured value."}, "notes": ["Wavevectors q are in the reciprocal axes of the conventional cell.", "The remaining notes are on the crystal's structure and ground state.", "A real form can lie above another if it is made at high pressure or temperature. DFT can also misrank two forms, as r²SCAN puts rutile above anatase, and hcp Co above bcc.", "The gap in r²SCAN is typically 20 to 30% too narrow, by our tests."], "caution": "Some of these results are doubtful; see the notes after them.", "values": {"conductivity_W_per_m_K": null}, "structure": {"cell": {"a": 3.538, "c": 6.674}, "sites": [["Sr", "2a", 0, 0, 0], ["O", "4e", 0, 0, 0.3885]], "relaxed_in": "r²SCAN", "starting_structure": "a measured one from the Crystallography Open Database"}, "ground_state": {"method": "r²SCAN", "program": "dft", "energy_above_hull_meV_per_atom": 9, "magnetic_order": "none"}, "notes_on_the_results": {"notes": ["The conductivity isn't settled, since at 300 K the calculated widths of its phonons are on average 56.7% of their frequencies, counting none as over 100%, and we trust this perturbation theory only up to 8%. Without four-phonon scattering, whose calculated rates are unsure once they are so high, the mean width would be 20.5%. The fitted force constants give no imaginary phonon.", "The solution itself came to 0.77 W/(m K), as a mean over directions. That and the figures below may be far off, and count as no values. In our tests, crystals that were too anharmonic mostly came out at 0.4 to 0.9 times their measured conductivities, but CuI at 4 times. The force constants were fitted to the forces in 88 randomly displaced supercells, with Born charges found by perturbation theory with r²SCAN.", "By direction, the solution came to 0.70 W/(m K) in the plane of a and b, and 0.91 along c.", "The heat capacity is 2.54 MJ/(m³ K). In displacements as large as classical thermal motion's, the cubic forces are 23% of the harmonic ones. The strongest bonds set that figure, which says little of a loosely held atom. Over all the modes, most of which carry little heat, the phonons' widths are on average 56.7% of their frequencies, and would be 20.5% without four-phonon scattering. Four-phonon collisions make 44% of the scattering of those that carry the heat.", "Half of the heat is carried by phonons below 86 cm⁻¹, and nine tenths below 283, in a spectrum that reaches 927 and whose widest gap runs from 399 to 921. Half is carried by free paths of over 1.7 nm, in modes that hold 1.4% of the heat capacity. Half is carried by phonons that are faster than 2.8 km/s, and half by those that live longer than 0.61 ps. These medians follow whichever modes still carry the heat, so more scattering can raise them.", "By frequency, in steps of 50 cm⁻¹ from zero, the shares of the heat are 27, 30, 13, 8, 8, 6 and 6%, with 2% above 350. By branch, counted from the lowest at each wavevector, the first 6 carry 14, 42, 15, 2, 5 and 6%, and the other 3 together 17%.", "These are the 8 modes with the largest shares of the heat on this mesh of 5,202 wavevectors, each with its number of equivalent wavevectors, its frequency, speed and lifetime, and their joint share: branch 2 at q = (1/17, 1/17, 0), ×4, 25 cm⁻¹, 3.2 km/s, 19 ps, 5.3%; branch 3 at q = (1/17, 0, 1/9), ×8, 42 cm⁻¹, 5.4 km/s, 2.2 ps, 3.5%; branch 1 at q = (0, 0, 1/9), ×2, 15 cm⁻¹, 2.7 km/s, 20 ps, 2.3%; branch 2 at q = (0, 0, 1/9), ×2, 15 cm⁻¹, 2.7 km/s, 20 ps, 2.3%; branch 3 at q = (0, 0, 1/9), ×2, 30 cm⁻¹, 5.2 km/s, 5.1 ps, 2.2%; branch 2 at q = (2/17, 2/17, 0), ×4, 50 cm⁻¹, 3.1 km/s, 9.7 ps, 1.8%; branch 2 at q = (3/17, 3/17, 1/9), ×8, 76 cm⁻¹, 2.9 km/s, 5.8 ps, 1.8%; branch 3 at q = (1/17, 0, 0), ×4, 34 cm⁻¹, 6.1 km/s, 1.3 ps, 1.6%. The modes nearest Γ also stand for the longer waves that the mesh misses, so their shares, and those of the lowest frequencies, depend on the mesh. The four-phonon rates are sampled at random, so the lifetime and share of a mode that is scattered mostly that way can be far off.", "It would be the same with one isotope of each element, and the same by relaxation times, which treat every collision as resisting the flow. Tunnelling between modes gives 42% of it, or 0.32 W/(m K), which is left out of the shares of the heat above. Tunnelling isn't calculated again for any figure in grains, with one isotope or without four-phonon scattering. Our own correction for the longest sound waves, which phono3py's mesh samples poorly, gives 5% of the conductivity. In grains of 100 nm, whose walls scatter every phonon, it is 0.73 W/(m K), or 95% as much. No value is given without four-phonon scattering, since it came out over three times as high or unphysical, as can happen where a mode has almost no three-phonon decay on the mesh.", "At 300 K its phonons are strongly damped. Heat then also shifts their frequencies, which is left out, and can change the value by a third or more. The widths and the four-phonon share may be too high, and the conductivity too low, since the crystal has stiff bonds, with phonons up to 927 cm⁻¹, and where such bonds swing, as in a molecular ion, this method can overstate four-phonon scattering.", "In its harmonic spectrum, by frozen waves, a mode at Γ or on the zone's boundary is too soft, beside the calculation's noise, to be sure of its frequency or that it's real.", "The remaining notes are on the crystal's structure and ground state.", "The crystal lies 9 meV per atom above another structure of this formula, one from OQMD in space group C2/c."]}, "run_times": {"this_property": ["Drawing of randomly displaced supercells: 1 s on 4 vCPUs (AMD EPYC).", "r²SCAN single point, 90 runs: from 4 s (18 atoms, 2×2×2 k-mesh) to 33 s (27 atoms, 16 k-points) on 4 vCPUs, summing to 19 min.", "r²SCAN single point, 2 runs (30 atoms, 24 k-points): 12 to 13 s each on 16 vCPUs (Intel Xeon).", "r²SCAN DFPT permittivity and Born charges with their ground state (3 atoms, 200 k-points): 7 s on 4 vCPUs (AMD EPYC).", "phono3py and FourPhonon, phonon Boltzmann transport with three-phonon scattering and randomly sampled four-phonon processes, after a fit of force constants to given forces (3 atoms, 5,202 three-phonon q-points): 3.6 min on 16 vCPUs (Intel Xeon).", "Together these used 2.3 vCPU-hours."]}}